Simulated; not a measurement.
{"formula": "C9H5N3", "space_group": "P2_1/c", "property": "point defect", "of": {"defect": "C vacancy", "site": ["C", "4e", 0.1654, 0.2346, 0.4849]}, "method": {"name": "DD-RSH-CAM supercell at one k-point, with the atoms held where r²SCAN+rVV10 left them after a search in PBEsol, and corrected for its size", "program": "VASP 6.6.1, with our DFT code for the band gap and the permittivities, and pydefect 0.10.1 for the correction"}, "notes": ["Only the nearest neighbours are listed, so longer bonds may be left out.", "The remaining notes are on the crystal's structure and ground state.", "In a crystal of molecules, the gap in r²SCAN+rVV10 was typically 35 to 45% narrower than by G₀W₀ in our tests."], "caution": "Some of these results are doubtful; see the notes after them.", "structure": {"cell": {"a": 3.74, "b": 18.731, "c": 10.029, "beta": 92.03}, "sites": [["C", "4e", 0.0531, 0.1709, 0.4206], ["C", "4e", 0.1231, 0.1057, 0.4776], ["C", "4e", 0.1654, 0.2346, 0.4849], ["C", "4e", 0.3147, 0.1023, 0.6015], ["C", "4e", 0.3136, 0.6026, 0.6631], ["C", "4e", 0.3532, 0.233, 0.6048], ["C", "4e", 0.3509, 0.028, 0.1642], ["C", "4e", 0.4341, 0.167, 0.6653], ["C", "4e", 0.4354, 0.5389, 0.7265], ["H", "4e", 0.0303, 0.0564, 0.4315], ["H", "4e", 0.0947, 0.6743, 0.1741], ["H", "4e", 0.0989, 0.215, 0.9379], ["H", "4e", 0.1634, 0.6002, 0.5685], ["H", "4e", 0.4412, 0.2183, 0.1543], ["N", "4e", 0.2703, 0.0805, 0.1102], ["N", "4e", 0.3769, 0.6653, 0.7168], ["N", "4e", 0.3819, 0.0381, 0.6582]], "relaxed_in": "r²SCAN+rVV10", "starting_structure": "a measured one from the Crystallography Open Database"}, "values": {"host_band_gap_eV": 4.44, "stable_charges": [0], "transition_levels": []}, "ground_state": {"method": "r²SCAN+rVV10", "program": "our DFT code", "energy_above_hull_meV_per_atom": 285, "magnetic_order": "none"}, "notes_on_the_results": {"notes": ["Charges from +2 to −2 were calculated, in a supercell of 204 atoms whose images lie 10.8 Å apart. There, at one mean-value k-point, away from Γ, VASP relaxed nine defect structures with PBEsol, and then, with r²SCAN+rVV10, the best at each charge that the defect held. A relaxation stops, often at its first step in the second functional, once it is predicted to gain under 4 meV more in the first or 8 meV in the second, and that gain is counted. One that runs out of steps may have up to 50 meV left. The size correction (after Kumagai and Oba) uses a static permittivity of 2.7 to 4.3 by axis. Of two sites it is on the one that is lowest at a charge of 0, by 2.36 eV in PBEsol. Its other charges were started only there, and on another site its levels may differ. Of the nine sites that C has, only three were calculated.", "VASP then ran DD-RSH-CAM on one of the defect's structures and on the perfect cell, with the atoms held. Those are the states that were stable in r²SCAN or might become so, and the hybrid hasn't tested any other charge. The valence-band top is the perfect cell's highest level, moved by r²SCAN's step from its k-point to the true top, and the gap of 4.4 eV is DD-RSH-CAM's by our DFT code. DD-RSH-CAM's share of exact exchange falls from 100% at short range to 32% at long range, which is the inverse of the crystal's electronic permittivity, and is half way between at 0.4 Å.", "The defect is neutral at every Fermi level, with no level found in the gap. No positive state was found to be stable in the gap. No negative state was found to be stable in the gap.", "Counting from the valence-band top, the study from r²SCAN+rVV10's energies, in HSE06's gap of 3.1 eV, has no level in the gap.", "At a charge of 0, one H atom nearby moves 1.7 Å, into the empty site, and then has 1 C at 1.10 Å, while 2 other H atoms move 0.9 to 1.5 Å, and 3 atoms have between them formed 1 C–H bond of 1.10 Å and 1 C–C bond of 1.50 Å.", "It didn't settle on every site, so a lower one may have been missed."], "on_the_method": {"known_error": "This sort of defect wasn't checked systematically, but donors' levels deeper than 0.1 eV were 0.4 eV from measured ones on average, and anion vacancies' 0.2 eV."}}, "run_times": {"this_property": ["Our DFT code, r²SCAN DFPT permittivity and Born charges with their ground state (68 atoms, 20 k-points, further k-points of its own for the field's response): 56 s on 16 vCPUs (Intel Xeon).", "Our DFT code, RPA@r²SCAN dielectric matrix at one q-point with its ground state (68 atoms, 3 k-points, 2,929 empty bands, 100 eV screening cutoff): 5.2 min on 16 vCPUs (Intel Xeon).", "Our DFT code, DD-RSH-CAM single point (68 atoms, 12 k-points): 4.1 min on 32 vCPUs (Intel Xeon).", "Our DFT code, DD-RSH-CAM's screened stand-in single point with band energies (68 atoms, 12 k-points, bands at 2 k-points): 4.2 min on 32 vCPUs (Intel Xeon).", "Our DFT code, r²SCAN single point, 2 runs (68 atoms): 14 s (16 k-points) and 38 s (54 k-points) on 16 vCPUs (Intel Xeon).", "Our DFT code, r²SCAN single point with band energies, 3 runs (68 atoms): from 13 s (28 k-points, bands at 4 k-points) to 19 s (16 k-points, bands at 12 k-points) on 16 vCPUs, summing to 49 s.", "Our DFT code, HSE06 single point with band energies (68 atoms, 12 k-points, bands at 2 k-points): 5.1 min on 32 vCPUs (Intel Xeon).", "Our DFT code, r²SCAN DFPT Γ-point phonons, permittivity and Born charges with their ground state (68 atoms, 20 k-points, further k-points of its own for the field's response): 2.5 min on 16 vCPUs (AMD EPYC).", "pydefect, finite-size charge corrections, 6 runs: 3 to 5 s each on 4 vCPUs (AMD EPYC), summing to 24 s.", "Its runs, timed or not, include those on the perfect crystal, and the semilocal search for the defect's structures."]}}